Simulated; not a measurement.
{"formula": "Gd4GaSbS9", "space_group": "Aea2", "property": "relaxed structure and ground state", "method": {"name": "vdW-DF3-opt2", "program": "VASP 6.6.1", "in_general": "The crystal is relaxed with density functional theory in VASP, a plane-wave PAW code, using vdW-DF3-opt2, a nonlocal van der Waals functional, with spin. DFT starts from a learned potential's guess (PET-MAD or PET-OMat) where that lies near the starting structure, and from the starting structure too where the guess goes far. A few collinear magnetic orders are tried wherever a moment survives, and the relaxation keeps the starting symmetry unless such an order lowers it. All this is at 0 K, for perfectly ordered crystals, without zero-point energy, spin–orbit coupling or a Hubbard U. VASP gives the energies, forces and stresses, and our own optimiser moves the atoms and the cell, with the stress corrected for the finite cutoff."}, "values": {"volume_Å3_per_atom": 21.98, "density_g_per_cm3": 5.59, "formation_energy_eV_per_atom": -1.67, "band_gap_eV": 1.53, "least_direct_gap_eV": 1.54, "magnetic_order": "antiferromagnetic", "net_spin_moment_μB_per_formula_unit": 0.0, "largest_atomic_spin_moment_μB": 6.88}, "structure": {"cell": {"a": 13.546, "b": 13.846, "c": 14.064}, "sites": [["Gd", "8b", 0.1013, 0.1726, 0], ["Gd", "8b", 0.1029, 0.11, 0.448], ["Gd", "8b", 0.1826, 0.1659, 0.7171], ["Gd", "8b", 0.1852, 0.3908, 0.4898], ["Ga", "8b", 0.0914, 0.3952, 0.2269], ["Sb", "8b", 0.1136, 0.4185, 0.7584], ["S", "4a", 0, 0, 0.0062], ["S", "4a", 0, 0, 0.6321], ["S", "8b", 0.009, 0.1967, 0.8215], ["S", "8b", 0.0674, 0.2528, 0.5756], ["S", "8b", 0.0814, 0.0952, 0.2492], ["S", "8b", 0.1003, 0.4083, 0.9345], ["S", "8b", 0.1912, 0.3019, 0.1312], ["S", "8b", 0.1976, 0.4896, 0.3156], ["S", "8b", 0.2442, 0.234, 0.384], ["S", "8b", 0.2486, 0.0571, 0.0699]], "relaxed_in": "vdW-DF3-opt2", "starting_structure": "a measured one from the Crystallography Open Database", "before_relaxation": {"space_group": "Aea2", "cell": {"a": 13.573, "b": 13.896, "c": 14.098}, "sites": [["Gd", "8b", 0.101, 0.172, 0], ["Gd", "8b", 0.1039, 0.1115, 0.4466], ["Gd", "8b", 0.1817, 0.1657, 0.7164], ["Gd", "8b", 0.1859, 0.3907, 0.4893], ["Ga", "8b", 0.0923, 0.3948, 0.2267], ["Sb", "8b", 0.1127, 0.4204, 0.7597], ["S", "4a", 0, 0, 0.0077], ["S", "4a", 0, 0, 0.6365], ["S", "8b", 0.0072, 0.1948, 0.8212], ["S", "8b", 0.0677, 0.253, 0.5746], ["S", "8b", 0.0815, 0.0936, 0.2481], ["S", "8b", 0.0994, 0.41, 0.9325], ["S", "8b", 0.19, 0.3021, 0.1313], ["S", "8b", 0.1973, 0.4885, 0.314], ["S", "8b", 0.2459, 0.2342, 0.3832], ["S", "8b", 0.249, 0.0572, 0.0691]]}}, "measured": ["Measured at an unlisted temperature: a = 13.573 Å, b = 13.896 Å and c = 14.098 Å (Chen et al., Journal of the American Chemical Society, 2011; COD 4105841). The relaxed volume is 0.8% smaller. In the measured cell, the relaxed fractional coordinates put every atom within 0.07 Å of its measured place."], "notes_on_the_results": {"notes": ["Relaxed Gd₄GaSbS₉: space group Aea2, 60 atoms in the primitive cell, 21.98 Å³ per atom, 5.59 g/cm³", "Neighbours: Gd1 has 7 S (6 at 2.72 to 2.84 and 1 at 3.39 Å) [1 more S at 3.67 Å]. Gd2 has 8 S (6 at 2.71 to 2.82 and 2 at 3.31 to 3.55 Å) [1 more S at 3.68 Å]. Gd3 has 8 S (6 at 2.72 to 2.82 and 2 at 3.37 to 3.58 Å). Gd4 has 7 S at 2.70 to 3.02 Å [1 more S at 3.74 Å]. Ga has 4 S at 2.29 to 2.33 Å [GaS₄ tetrahedron, angles 106 to 112°]. Sb has 4 S (2 at 2.49, 1 at 2.65 and 1 at 2.86 Å) [SbS₄, all to one side, with angles of 79 to 159°]. S1 has 4 Gd (2 at 2.76 and 2 at 2.94 Å). S2 has 2 Ga at 2.33 Å (110° apart) and 4 Gd (2 at 3.31 and 2 at 3.58 Å). S3 has 1 Ga at 2.29 Å and 3 Gd (1 at 2.80, 1 at 2.82 and 1 at 3.55 Å). S4, S9 and S10 have 4 Gd at 2.70 to 2.80 Å. S5 has 2 Sb at 2.49 and 2.65 Å and 2 Gd at 2.82 and 3.37 Å. S6 has 1 Sb at 2.49 Å and 4 Gd (3 at 2.77 to 3.02 and 1 at 3.39 Å). S7 has 1 Ga at 2.30 Å and 3 Gd (1 at 2.82, 1 at 2.84 and 1 at 2.88 Å). S8 has 1 Ga at 2.31 Å, 2 Gd at 2.81 Å and 1 Sb at 2.86 Å. The shortest Gd–Sb distance is 3.67 Å, Gd–Ga 3.81 Å, Ga–Ga 3.82 Å, Sb–Sb 3.82 Å and Gd–Gd 3.98 Å.", "Formation energy: −1.670 eV per atom, from hcp Gd (space group P6_3/mmc, antiferromagnetic in vdW-DF3-opt2, unlike the real metal), α-Ga (space group Cmce), rhombohedral Sb (space group R-3m) and orthorhombic S₈ (space group Fddd).", "Magnetism: antiferromagnetic, with no net moment. Spins are parallel out to 3.98 Å, and opposed in all of the Gd2–Gd3 pairs at 4.01 Å and in all of the Gd1–Gd4 pairs at 4.07 Å. The pairs that S bridges at over 140° are Gd–S–Gd at 5.25 to 6.62 Å (148 to 160°), all parallel; and Gd–S–Gd at 5.51 to 6.75 Å (141 to 176°), all opposed. The moments within atomic spheres, whose radii are about 0.4 of each atom's shortest bond and so grow with it, are Gd1 ±6.88, Gd2 ±6.88, Gd3 ±6.88, Gd4 ±6.88 μB. A doubled cell would be over our limit of 80 atoms, so spins that are one cell apart were parallel in every start.", "This is the lowest state found from 11 collinear starts. On the structure relaxed from parallel spins, rougher runs with fewer k-points give the states these energies in meV per Gd, by the share of pairs that are opposed: this order (none of Gd1–Gd4 at 3.98 Å, all of Gd2–Gd3 at 4.01 Å, all of Gd1–Gd4 at 4.07 Å, all of Gd1–Gd1 at 5.51 Å, all of Gd4–Gd4 at 5.86 Å and all of Gd3–Gd3 at 6.75 Å), −3.4; all of Gd1–Gd4 at 3.98 Å, all of Gd2–Gd3 at 4.01 Å, all of Gd1–Gd4 at 4.07 Å, none of Gd1–Gd1 at 5.51 Å, none of Gd4–Gd4 at 5.86 Å and none of Gd3–Gd3 at 6.75 Å, −3.3; none of Gd1–Gd4 at 3.98 Å, none of Gd2–Gd3 at 4.01 Å, all of Gd1–Gd4 at 4.07 Å, all of Gd1–Gd1 at 5.51 Å, all of Gd4–Gd4 at 5.86 Å and all of Gd3–Gd3 at 6.75 Å, −3.2; parallel, 0. With the full k-points, and relaxed only where that promised a gain, this state lies 3.4 meV per Gd below parallel spins. Relaxing this order promised next to no gain, so its structure is the one to which the parallel start relaxed. The list leaves out further states, from −3.2 up.", "Band gap (vdW-DF3-opt2): 1.53 eV, indirect, from a point near k = (0.33, 0, 0) to the zone-boundary point k = (0.5, 0, 1). The least direct gap is 1.54 eV, at a point near k = (0.33, 0, 0). Here k is in the reciprocal axes of the conventional cell."]}, "run_times": {"this_calculation": ["The learned potential PET-OMat, first guess at the structure, which DFT may not use (60 atoms): 10 s on 4 vCPUs (Intel Xeon).", "VASP, vdW-DF3-opt2 single point, 15 runs (60 atoms, spin-polarised): from 10 min (4 k-points, light settings) to 67 min (3×3×3 k-mesh) on 32 vCPUs, summing to 6.0 h.", "The learned potential PET-OMat, finite-difference Hessian to precondition DFT's relaxation (60 atoms): 14 s on 4 vCPUs (Intel Xeon).", "VASP, vdW-DF3-opt2 relaxation (60 atoms, 4 k-points, spin-polarised, 5 steps): 2.2 h on 32 vCPUs (AMD EPYC).", "VASP, vdW-DF3-opt2 single point with band energies (60 atoms, 3×3×3 k-mesh, bands at 107 k-points, spin-polarised): 10 h on 32 vCPUs (AMD EPYC).", "Together these used 581 vCPU-hours."]}}